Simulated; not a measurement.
{"series": "Responses to fields and strains: Fluorite oxides with 1 C on anion sites and 1 anion vacancy, in a cell of 32 formula units, stress-free", "what_changes": "the host", "about": "These values are gathered from the members' own records, and the series may have further members that aren't given here. A pair of members is compared in the methods that have both. The methods disagree on it if two put it in opposite orders, each by more than any stated margin, and it's otherwise too close to tell if one is within that margin. Signs are counted likewise. A percentage is null where the mean size is within the margin. Agreement between methods doesn't show that they're right.", "quantities": [{"quantity": "the polar phase's mean static permittivity", "methods_and_checks": ["DFT, for one domain at 0 K, from structures that the learned potential PET-MAD proposed. Each functional has its own relaxations. Against measurements, the static permittivity of stress-free cells in r²SCAN+rVV10 had errors of −31 to +145% (8 values) in HfO2 and its alloys and −11 to +27% (6 values) in ZrO2 and its alloys."], "members": [{"member": "Hf0.5Zr0.5O2", "r²SCAN+rVV10": 24.6, "r²SCAN": 25.4, "PBEsol": 26.1, "LDA": 24.8, "HSE06": 24.3}, {"member": "HfO2", "r²SCAN+rVV10": 22.2, "r²SCAN": 22.9, "PBEsol": 23.7, "LDA": 22.5, "HSE06": 22.0}, {"member": "ZrO2", "r²SCAN+rVV10": 27.3, "r²SCAN": 28.1, "PBEsol": 28.7, "LDA": 27.3, "HSE06": 26.8}], "agreement": {"margin": 0.3, "all methods": {"on_each_member's_sign": {"agree": 3, "disagree": 0}, "on_each_pair's_order": {"agree": 3, "disagree": 0}}, "r²SCAN against r²SCAN+rVV10": {"on_each_member's_sign": {"agree": 3, "disagree": 0}, "on_each_pair's_order": {"agree": 3, "disagree": 0}, "mean_difference": 0.767, "mean_absolute_difference_as_percent_of_the_mean_size": 3.1, "mean_absolute_difference_in_changes_between_members_as_percent_of_their_mean_size": 2.0}, "PBEsol against r²SCAN+rVV10": {"on_each_member's_sign": {"agree": 3, "disagree": 0}, "on_each_pair's_order": {"agree": 3, "disagree": 0}, "mean_difference": 1.47, "mean_absolute_difference_as_percent_of_the_mean_size": 5.9, "mean_absolute_difference_in_changes_between_members_as_percent_of_their_mean_size": 2.0}, "LDA against r²SCAN+rVV10": {"on_each_member's_sign": {"agree": 3, "disagree": 0}, "on_each_pair's_order": {"agree": 3, "disagree": 0}, "mean_difference": 0.167, "mean_absolute_difference_as_percent_of_the_mean_size": 0.7, "mean_absolute_difference_in_changes_between_members_as_percent_of_their_mean_size": 5.9}, "HSE06 against r²SCAN+rVV10": {"on_each_member's_sign": {"agree": 3, "disagree": 0}, "on_each_pair's_order": {"agree": 3, "disagree": 0}, "mean_difference": -0.333, "mean_absolute_difference_as_percent_of_the_mean_size": 1.3, "mean_absolute_difference_in_changes_between_members_as_percent_of_their_mean_size": 5.9}}}, {"quantity": "the polar phase's e33, in C/m²", "methods_and_checks": ["DFT, for one domain at 0 K, from structures that the learned potential PET-MAD proposed. Each functional has its own relaxations. Signs are for an axis along the polarisation, as counted from the fluorite structure. This quantity wasn't checked against measurements in HfO2 or ZrO2."], "members": [{"member": "Hf0.5Zr0.5O2", "r²SCAN+rVV10": -1.11, "r²SCAN": -0.99, "PBEsol": -1.06, "LDA": -1.21, "HSE06": -0.96}, {"member": "HfO2", "r²SCAN+rVV10": -1.09, "r²SCAN": -0.98, "PBEsol": -1.04, "LDA": -1.15, "HSE06": -1.0}, {"member": "ZrO2", "r²SCAN+rVV10": -1.2, "r²SCAN": -1.02, "PBEsol": -1.13, "LDA": -1.33, "HSE06": -0.93}], "agreement": {"margin": 0.015, "all methods": {"on_each_member's_sign": {"agree": 3, "disagree": 0}, "on_each_pair's_order": {"agree": 0, "disagree": 3}}, "r²SCAN against r²SCAN+rVV10": {"on_each_member's_sign": {"agree": 3, "disagree": 0}, "on_each_pair's_order": {"agree": 2, "disagree": 0, "too_close_to_tell": 1}, "mean_difference": 0.137, "mean_absolute_difference_as_percent_of_the_mean_size": 12.1, "mean_absolute_difference_in_changes_between_members_as_percent_of_their_mean_size": 63.6}, "PBEsol against r²SCAN+rVV10": {"on_each_member's_sign": {"agree": 3, "disagree": 0}, "on_each_pair's_order": {"agree": 3, "disagree": 0}, "mean_difference": 0.0567, "mean_absolute_difference_as_percent_of_the_mean_size": 5.0, "mean_absolute_difference_in_changes_between_members_as_percent_of_their_mean_size": 18.2}, "LDA against r²SCAN+rVV10": {"on_each_member's_sign": {"agree": 3, "disagree": 0}, "on_each_pair's_order": {"agree": 3, "disagree": 0}, "mean_difference": -0.0967, "mean_absolute_difference_as_percent_of_the_mean_size": 8.5, "mean_absolute_difference_in_changes_between_members_as_percent_of_their_mean_size": 63.6}, "HSE06 against r²SCAN+rVV10": {"on_each_member's_sign": {"agree": 3, "disagree": 0}, "on_each_pair's_order": {"agree": 0, "disagree": 3}, "mean_difference": 0.17, "mean_absolute_difference_as_percent_of_the_mean_size": 15.0, "mean_absolute_difference_in_changes_between_members_as_percent_of_their_mean_size": 163.6}}}, {"quantity": "the polar phase's d33 with its plane clamped, in pm/V", "methods_and_checks": ["DFT, for one domain at 0 K, from structures that the learned potential PET-MAD proposed. Each functional has its own relaxations. Signs are for an axis along the polarisation, as counted from the fluorite structure. This quantity wasn't checked against measurements in HfO2 or ZrO2."], "members": [{"member": "Hf0.5Zr0.5O2", "r²SCAN+rVV10": -2.72, "r²SCAN": -2.41, "PBEsol": -2.69, "LDA": -2.95, "HSE06": -2.29}, {"member": "HfO2", "r²SCAN+rVV10": -2.56, "r²SCAN": -2.33, "PBEsol": -2.57, "LDA": -2.73, "HSE06": -2.33}, {"member": "ZrO2", "r²SCAN+rVV10": -3.0, "r²SCAN": -2.56, "PBEsol": -2.93, "LDA": -3.32, "HSE06": -2.27}], "agreement": {"margin": 0.05, "all methods": {"on_each_member's_sign": {"agree": 3, "disagree": 0}, "on_each_pair's_order": {"agree": 0, "disagree": 1, "too_close_to_tell": 2}}, "r²SCAN against r²SCAN+rVV10": {"on_each_member's_sign": {"agree": 3, "disagree": 0}, "on_each_pair's_order": {"agree": 3, "disagree": 0}, "mean_difference": 0.327, "mean_absolute_difference_as_percent_of_the_mean_size": 11.8, "mean_absolute_difference_in_changes_between_members_as_percent_of_their_mean_size": 47.7}, "PBEsol against r²SCAN+rVV10": {"on_each_member's_sign": {"agree": 3, "disagree": 0}, "on_each_pair's_order": {"agree": 3, "disagree": 0}, "mean_difference": 0.03, "mean_absolute_difference_as_percent_of_the_mean_size": 1.3, "mean_absolute_difference_in_changes_between_members_as_percent_of_their_mean_size": 18.2}, "LDA against r²SCAN+rVV10": {"on_each_member's_sign": {"agree": 3, "disagree": 0}, "on_each_pair's_order": {"agree": 3, "disagree": 0}, "mean_difference": -0.24, "mean_absolute_difference_as_percent_of_the_mean_size": 8.7, "mean_absolute_difference_in_changes_between_members_as_percent_of_their_mean_size": 34.1}, "HSE06 against r²SCAN+rVV10": {"on_each_member's_sign": {"agree": 3, "disagree": 0}, "on_each_pair's_order": {"agree": 0, "disagree": 1, "too_close_to_tell": 2}, "mean_difference": 0.463, "mean_absolute_difference_as_percent_of_the_mean_size": 16.8, "mean_absolute_difference_in_changes_between_members_as_percent_of_their_mean_size": 113.6}}}, {"quantity": "the tetragonal phase's mean static permittivity", "methods_and_checks": ["DFT, for one domain at 0 K, from structures that the learned potential PET-MAD proposed. Each functional has its own relaxations. Against measurements, the static permittivity of stress-free cells in r²SCAN+rVV10 had errors of −31 to +145% (8 values) in HfO2 and its alloys and −11 to +27% (6 values) in ZrO2 and its alloys."], "members": [{"member": "Hf0.5Zr0.5O2", "note": "In r²SCAN and HSE06 the tetragonal cell has distorted with the cell's own period, and only 71 to 75% of the Hf and Zr that could have eight bonds keep them. That can halve its permittivity. The other methods are in a less distorted form. In r²SCAN+rVV10 the tetragonal cell would deform if it were wholly free, so its permittivity is only that of a held cell. The other methods weren't tested for that.", "PBEsol": 52.4, "LDA": 45.9, "HSE06": 59.8}, {"member": "HfO2", "note": "In r²SCAN+rVV10, r²SCAN, PBEsol and HSE06 the tetragonal cell has distorted with the cell's own period, and only 25 to 64% of the Hf and Zr that could have eight bonds keep them. That can halve its permittivity. The other methods are in a less distorted form. In r²SCAN+rVV10 the tetragonal cell would deform if it were wholly free, so its permittivity is only that of a held cell. The other methods weren't tested for that. The tetragonal phase's atoms moved further after its cell was relaxed, which leaves a stress of 2.0 GPa in r²SCAN+rVV10.", "PBEsol": 45.4, "LDA": 53.8, "HSE06": 39.9}, {"member": "ZrO2", "r²SCAN+rVV10": 45.0, "r²SCAN": 51.9, "PBEsol": 48.1, "LDA": 38.7, "HSE06": 48.7}]}, {"quantity": "the monoclinic phase's mean static permittivity", "methods_and_checks": ["DFT, for one domain at 0 K, from structures that the learned potential PET-MAD proposed. Each functional has its own relaxations. Against measurements, the static permittivity of stress-free cells in r²SCAN+rVV10 had errors of −31 to +145% (8 values) in HfO2 and its alloys and −11 to +27% (6 values) in ZrO2 and its alloys."], "members": [{"member": "Hf0.5Zr0.5O2", "r²SCAN+rVV10": 18.4, "r²SCAN": 18.8, "PBEsol": 19.4, "LDA": 18.4, "HSE06": 18.1}, {"member": "HfO2", "r²SCAN+rVV10": 17.3, "r²SCAN": 17.7, "PBEsol": 18.2, "LDA": 17.4, "HSE06": 17.0}, {"member": "ZrO2", "r²SCAN+rVV10": 19.7, "r²SCAN": 20.1, "PBEsol": 20.6, "LDA": 19.4, "HSE06": 19.3}], "agreement": {"margin": 0.2, "all methods": {"on_each_member's_sign": {"agree": 3, "disagree": 0}, "on_each_pair's_order": {"agree": 3, "disagree": 0}}, "r²SCAN against r²SCAN+rVV10": {"on_each_member's_sign": {"agree": 3, "disagree": 0}, "on_each_pair's_order": {"agree": 3, "disagree": 0}, "mean_difference": 0.4, "mean_absolute_difference_as_percent_of_the_mean_size": 2.2, "mean_absolute_difference_in_changes_between_members_as_percent_of_their_mean_size": 0.0}, "PBEsol against r²SCAN+rVV10": {"on_each_member's_sign": {"agree": 3, "disagree": 0}, "on_each_pair's_order": {"agree": 3, "disagree": 0}, "mean_difference": 0.933, "mean_absolute_difference_as_percent_of_the_mean_size": 5.1, "mean_absolute_difference_in_changes_between_members_as_percent_of_their_mean_size": 4.2}, "LDA against r²SCAN+rVV10": {"on_each_member's_sign": {"agree": 3, "disagree": 0}, "on_each_pair's_order": {"agree": 3, "disagree": 0}, "mean_difference": -0.0667, "mean_absolute_difference_as_percent_of_the_mean_size": 0.7, "mean_absolute_difference_in_changes_between_members_as_percent_of_their_mean_size": 16.7}, "HSE06 against r²SCAN+rVV10": {"on_each_member's_sign": {"agree": 3, "disagree": 0}, "on_each_pair's_order": {"agree": 3, "disagree": 0}, "mean_difference": -0.333, "mean_absolute_difference_as_percent_of_the_mean_size": 1.8, "mean_absolute_difference_in_changes_between_members_as_percent_of_their_mean_size": 4.2}}}]}